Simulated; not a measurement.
{"formula": "MnAu4Zn", "space_group": "C2/m", "property": "Bader charges", "method": {"name": "r²SCAN, with Bader's analysis of the density", "program": "our DFT code", "known_error": "In our tests on over 100 crystals, our DFT code's and VASP's mean charges of an element differed by 0.01 e in the median, and by about 0.3 e at most, in perchlorates, where our DFT code's match a calculation with all the electrons."}, "notes": ["A Bader charge is not an oxidation state: in a salt it's usually smaller, and in an alloy it also counts how the atoms share the space.", "Our own script averages the atoms' charges, and gives any maximum of the density on a bond between two like atoms of a non-metal or metalloid to those atoms.", "Electrons between the atoms, as in an electride, count as an atom's unless the density has a maximum there.", "The values leave out spin–orbit coupling.", "The remaining notes are on the crystal's structure and ground state.", "r²SCAN can give a metal moments that are too large, or that the real one lacks, and can choose the wrong order."], "caution": "The crystal's structure or ground state is in some doubt; see the notes after the results.", "values": {"mean_charges_e": {"Mn": 1.05, "Au": -0.43, "Zn": 0.68}, "mean_basin_volumes_Å3": {"Mn": 10.7, "Au": 19.3, "Zn": 11.3}}, "structure": {"cell": {"a": 4.687, "b": 9.095, "c": 4.679, "beta": 95.37}, "sites": [["Mn", "2a", 0, 0, 0], ["Au", "4g", 0, 0.3425, 0], ["Au", "4h", 0, 0.1571, 0.5], ["Zn", "2d", 0, 0.5, 0.5]], "relaxed_in": "r²SCAN", "starting_structure": "a calculated one from the Alexandria database"}, "ground_state": {"method": "r²SCAN", "program": "our DFT code", "energy_above_hull_meV_per_atom": 21, "magnetic_order": "antiferromagnetic"}, "notes_on_the_results": {"notes": ["The remaining notes are on the crystal's structure and ground state.", "A non-collinear magnetic order, of which none was calculated, is likely to be lower.", "In its magnetic order, a distortion shifts atoms by up to 0.03 Å, which is averaged out in the structure that is given."]}, "run_times": {"this_property": ["Our DFT code, r²SCAN single point with Bader charges (24 atoms, 288 k-points, spin-polarised): 3.9 min on 16 vCPUs (AMD EPYC)."]}}